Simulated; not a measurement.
{"formula": "Sm2ReC2", "space_group": "Pnma", "property": "Bader charges", "method": {"name": "r²SCAN, with Bader's analysis of the density", "program": "our DFT code", "known_error": "In our tests on ten compounds of lanthanides with 4f in the core, our DFT code's charge on the lanthanide was 0.03 to 0.08 e higher than VASP's, and no other element's differed by more."}, "notes": ["Sites are numbered by element in the order of the structure's list, and are given only where an element's atoms differ by 0.05 e or more.", "A Bader charge is not an oxidation state: in a salt it's usually smaller, and in an alloy it also counts how the atoms share the space.", "Our own script averages the atoms' charges, and gives any maximum of the density on a bond between two like atoms of a non-metal or metalloid to those atoms.", "Electrons between the atoms, as in an electride, count as an atom's unless the density has a maximum there.", "The values leave out spin–orbit coupling.", "The remaining notes are on the crystal's structure and ground state.", "Sm is calculated as trivalent, with its 4f electrons held in the core, so their moment and levels are left out. Its PAW file is pslibrary's, regenerated with an added f projector that was set by agreement with VASP.", "The ground state's values with spin–orbit coupling are our DFT code's without it, plus the changes that VASP finds in r²SCAN, since our DFT code can't add it with our PAW files that hold 4f electrons in the core."], "values": {"mean_charges_e": {"Sm": 1.55, "Re": 0.15, "C": -1.63}, "charges_of_unlike_sites_e": {"Sm1": 1.48, "Sm2": 1.62, "C1": -1.69, "C2": -1.56}, "mean_basin_volumes_Å3": {"Sm": 18.3, "Re": 22.1, "C": 14.7}}, "structure": {"cell": {"a": 6.644, "b": 5.262, "c": 10.067}, "sites": [["Sm", "4c", 0.0283, 0.25, 0.2138], ["Sm", "4c", 0.1855, 0.25, 0.5526], ["Re", "4c", 0.2276, 0.25, 0.8599], ["C", "4c", 0.3147, 0.25, 0.04], ["C", "4c", 0.4621, 0.25, 0.7414]], "relaxed_in": "r²SCAN", "starting_structure": "a calculated one from the Materials Project"}, "ground_state": {"method": "r²SCAN", "program": "our DFT code", "energy_above_hull_meV_per_atom": 0, "magnetic_order_without_4f_moments": "none"}, "run_times": {"this_property": ["Our DFT code, r²SCAN single point with Bader charges (20 atoms, 240 k-points): 29 s on 16 vCPUs (AMD EPYC)."]}}